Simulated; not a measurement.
{"formula": "MoPd4Cu", "space_group": "Pmmm", "property": "relaxed structure and formation energy", "method": {"name": "r²SCAN", "program": "dft", "known_error": "On alloys and other crystals with few anions or none in our tests, it missed measured formation enthalpies by 0.05 eV per atom and volumes by 1.5% on average. Its competing phases and elements may have used any of our builds. Put on one zero, their energies agreed within 0.13 meV per atom in nine of ten, but about one magnetic run in fifty ended in another state."}, "notes": ["A learned potential took the relaxation's first steps, and DFT finished it. No distortion of lower symmetry was looked for, except any that an order of spins or orbitals brings, so the crystal may be unstable against one.", "The hull is built from a list of measured and predicted phases of these elements, in the same method. Most of those were relaxed by a learned potential and then loosely by DFT, which in a few left the potential's cell as it was.", "In our tests the cohesive energies of 22 transition metals missed by 0.4 eV per atom on average, and a compound carries its elements' errors in proportion.", "The states at the Fermi level are averaged over about 0.1 eV.", "A label such as Pd1 counts that element's sites, in the structure's order.", "The formation energy is relative to bcc Mo, fcc Pd (ferromagnetic in r²SCAN, unlike the real metal; the moments lower that metal by about 10 meV per Pd atom) and fcc Cu.", "Our list of phases has no other structure of this formula, so none was compared."], "structure": {"cell": {"a": 2.738, "b": 3.916, "c": 8.063}, "sites": [["Mo", "1a", 0, 0, 0], ["Pd", "2q", 0, 0, 0.3345], ["Pd", "2t", 0.5, 0.5, 0.167], ["Cu", "1h", 0.5, 0.5, 0.5]], "relaxed_in": "r²SCAN", "before_relaxation": {"source": "a calculated one from the Alexandria database", "space_group": "Pmmm", "cell": {"a": 2.759, "b": 3.962, "c": 8.175}, "sites": [["Mo", "1a", 0, 0, 0], ["Pd", "2q", 0, 0, 0.3339], ["Pd", "2t", 0.5, 0.5, 0.1663], ["Cu", "1h", 0.5, 0.5, 0.5]]}}, "values": {"formation_energy_eV_per_atom": -0.074, "energy_above_hull_meV_per_atom": 22, "cohesive_energy_eV_per_atom": 4.39, "band_gap_eV": 0.0, "states_at_fermi_level_per_eV_per_atom": 0.57, "unenhanced_sommerfeld_coefficient_mJ_per_K2_per_mol_of_atoms": 1.35, "density_g_per_cm3": 11.24, "volume_Å3_per_atom": 14.41, "magnetic_order": "none", "dimensions_of_bonding": 3, "is_polar": false, "nearest_neighbours_Å": {"Pd–Pd": 2.67, "Pd–Cu": 2.69, "Mo–Pd": 2.7}, "neighbours": {"Mo": "10 Pd (2 at 2.70 and 8 at 2.74 Å) and 2 Mo at 2.74 Å [cuboctahedron]", "Pd1": "7 Pd (1 at 2.67 and 6 at 2.74 Å), 1 Mo at 2.70 Å and 4 Cu at 2.74 Å [cuboctahedron]", "Pd2": "1 Cu at 2.69 Å, 7 Pd (1 at 2.69 and 6 at 2.74 Å) and 4 Mo at 2.74 Å [cuboctahedron]", "Cu": "10 Pd (2 at 2.69 and 8 at 2.74 Å) and 2 Cu at 2.74 Å [cuboctahedron]"}, "lowest_mixture_of_other_formulas": [{"formula": "MoPd6Cu", "space_group": "P4/mmm", "share_of_atoms": 0.444, "formation_energy_eV_per_atom": -0.095, "structure_is_by_analogy": true}, {"formula": "MoPd2", "space_group": "Immm", "share_of_atoms": 0.333, "formation_energy_eV_per_atom": -0.079, "structure_is_from": "the Materials Project"}, {"formula": "PdCu", "space_group": "Pm-3m", "share_of_atoms": 0.222, "formation_energy_eV_per_atom": -0.124, "structure_is_from": "the Materials Project"}], "energy_above_that_mixture_meV_per_atom": 22}, "notes_on_the_results": {"notes": ["No lower state came from starting with parallel or opposed spins."]}, "run_times": {"relaxation_and_ground_state": ["The learned potential PET-MAD, first guess at the structure, which DFT may not use (6 atoms): 13 s on 4 vCPUs (Intel Xeon).", "r²SCAN single point, 12 runs: from 9 s (6 atoms, 432 k-points, light settings) to 34 s (12 atoms, 216 k-points, spin-polarised, light settings) on 4 vCPUs (AMD EPYC), summing to 3.5 min.", "r²SCAN relaxation (6 atoms, 420 k-points, 6 steps): 19 s on 4 vCPUs (AMD EPYC).", "r²SCAN single point with band energies (6 atoms, 512 k-points, bands at 396 k-points): 9 s on 16 vCPUs (AMD EPYC).", "Together these used 19 vCPU-minutes."]}}